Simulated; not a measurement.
{"formula": "CsNaMgO2", "space_group": "C2/c", "property": "relaxed structure and formation energy", "method": {"name": "r²SCAN", "program": "dft", "known_error": "On oxides and halides in our tests, it missed measured formation enthalpies by 0.07 eV per atom and volumes by 1% on average. Its competing phases and elements may have used any of our builds. Put on one zero, their energies agreed within 0.13 meV per atom in nine of ten, but about one magnetic run in fifty ended in another state."}, "notes": ["A learned potential took the relaxation's first steps, and DFT finished it. No distortion of lower symmetry was looked for, except any that an order of spins or orbitals brings, so the crystal may be unstable against one.", "The hull is built from a list of measured and predicted phases of these elements, in the same method. Most of those were relaxed by a learned potential and then loosely by DFT, which in a few left the potential's cell as it was.", "The formation energy is relative to bcc Cs, bcc Na, hcp Mg and O₂ molecules.", "Our list of phases has no other structure of this formula, so none was compared.", "The gap in r²SCAN is typically 20 to 30% too narrow, by our tests."], "values": {"formation_energy_eV_per_atom": -1.912, "energy_above_hull_meV_per_atom": 18, "cohesive_energy_eV_per_atom": 3.74, "band_gap_eV": 3.91, "gap_is_direct": false, "least_direct_gap_eV": 3.96, "density_g_per_cm3": 4.21, "volume_Å3_per_atom": 16.73, "magnetic_order": "none", "dimensions_of_bonding": 3, "is_polar": false, "nearest_neighbours_Å": {"Mg–O": 2.0, "Na–O": 2.36, "Cs–Na": 3.01}, "neighbours": {"Cs": "5 Na (2 at 3.01, 2 at 3.59 and 1 at 3.77 Å), 10 O at 3.09 to 3.84 Å, 4 Mg (2 at 3.35 and 2 at 3.57 Å) and 2 Cs at 3.84 Å [1 more Mg at 3.82 Å]", "Na": "4 O at 2.36 Å, 1 Mg at 2.85 Å, 4 Cs (2 at 3.01 and 2 at 3.59 Å) and 2 Na at 3.13 Å", "Mg": "4 O (2 at 2.00 and 2 at 2.02 Å), 2 Mg at 2.79 Å, 1 Na at 2.85 Å and 2 Cs at 3.35 Å", "O": "2 Mg at 2.00 and 2.02 Å (88° apart), 2 Na at 2.36 Å and 4 Cs at 3.09 to 3.52 Å"}, "lowest_mixture_of_other_formulas": [{"formula": "MgO", "space_group": "Fm-3m", "share_of_atoms": 0.4, "formation_energy_eV_per_atom": -2.973, "structure_is_from": "the Materials Project"}, {"formula": "Cs2O", "space_group": "R-3m", "share_of_atoms": 0.3, "formation_energy_eV_per_atom": -1.115, "structure_is_from": "the Materials Project"}, {"formula": "Na2O", "space_group": "Fm-3m", "share_of_atoms": 0.3, "formation_energy_eV_per_atom": -1.356, "structure_is_from": "the Materials Project"}], "energy_above_that_mixture_meV_per_atom": 18}, "structure": {"cell": {"a": 6.568, "b": 10.438, "c": 5.577, "beta": 118.93}, "sites": [["Cs", "4e", 0, 0.1265, 0.25], ["Na", "4e", 0, 0.7657, 0.25], ["Mg", "4e", 0, 0.4927, 0.25], ["O", "8f", 0.1649, 0.3958, 0.086]], "relaxed_in": "r²SCAN", "before_relaxation": {"source": "a calculated one, made by putting other elements into a structure from the Materials Project or the Crystallography Open Database and relaxing it with the learned potential PET-OMat", "space_group": "C2/c", "cell": {"a": 6.753, "b": 10.554, "c": 5.655, "beta": 119.63}, "sites": [["Cs", "4e", 0, 0.1252, 0.25], ["Na", "4e", 0, 0.7645, 0.25], ["Mg", "4e", 0, 0.4926, 0.25], ["O", "8f", 0.1654, 0.3964, 0.0904]]}}, "notes_on_the_results": {"notes": ["Through its 4 O, Na shares edges with 2 Na and 1 Mg, and corners with 6 Mg. Through its 4 O, Mg shares edges with 1 Na and 2 Mg, and corners with 6 Na. That count leaves out Cs.", "No moments survive from a start with parallel spins.", "The band gap is indirect, from a point near k = (0.22, 0, 0.11) to Γ. The least direct gap lies at Γ. Here k is in the reciprocal axes of the conventional cell."]}, "run_times": {"relaxation_and_ground_state": ["r²SCAN single point, 2 runs (10 atoms): 10 s (252 k-points) and 13 s (60 k-points, spin-polarised) on 4 vCPUs (Intel Xeon).", "r²SCAN relaxation (10 atoms, 60 k-points, 5 steps): 7 s on 4 vCPUs (Intel Xeon).", "r²SCAN single point with band energies (10 atoms, 60 k-points, bands at 128 k-points): 7 s on 16 vCPUs (Intel Xeon).", "r²SCAN single point with band energies (10 atoms, 60 k-points, bands at 16 k-points): 7 s on 4 vCPUs (Intel Xeon).", "Together these used 4.3 vCPU-minutes."]}}